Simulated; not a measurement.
{"formula": "TlBa2MnCl8", "space_group": "P-1", "property": "relaxed structure and formation energy", "method": {"name": "r²SCAN+U+rVV10 (U = 1.7 eV on Mn)", "program": "our DFT code", "known_error": "On oxides and halides with a U in our tests, it missed measured formation enthalpies by 0.03 eV per atom and volumes by 2% on average. Its competing phases and elements may have used any of our builds. Put on one zero, their energies agreed within 0.13 meV per atom in nine of ten, but about one magnetic run in fifty ended in another state."}, "notes": ["A learned potential took the relaxation's first steps, and DFT finished it. No distortion of lower symmetry was looked for, except any that an order of spins or orbitals brings, so the crystal may be unstable against one.", "The values with spin–orbit coupling rest on a further run, with no atom moved and the spins started along c. All the others leave it out. In our tests on six compounds, our DFT code and VASP differed by 0.01 eV per atom on average in the coupling's effect on the formation energy.", "The hull is built from a list of measured and predicted phases of these elements, in the same method. Most of those were relaxed by a learned potential and then loosely by DFT, which in a few left the potential's cell as it was.", "The energies of the metals with a U, and of O₂, F₂ and Cl₂, each have a shift that is fitted to measured formation enthalpies.", "A label such as Cl1 counts that element's sites, in the structure's order.", "The formation energy is relative to hcp Tl, bcc Ba, Mn's fitted energy and Cl₂'s fitted energy.", "Our list of phases has no other structure of this formula, so none was compared.", "In our tests on five chlorides and bromides, the gap in r²SCAN with a U was up to 1.5 eV too narrow.", "r²SCAN+U+rVV10 can choose the wrong magnetic order, or give one to a crystal that really has none."], "caution": "Some of these results are doubtful; see the notes after them.", "structure": {"cell": {"a": 6.828, "b": 5.867, "c": 8.72, "alpha": 73.76, "beta": 88.78, "gamma": 84.62}, "sites": [["Tl", "1a", 0, 0, 0], ["Ba", "2i", 0.479, 0.3255, 0.2868], ["Mn", "1b", 0, 0, 0.5], ["Cl", "2i", -0.0101, 0.3202, 0.2732], ["Cl", "2i", 0.2913, 0.7934, 0.3719], ["Cl", "2i", 0.2286, 0.1625, 0.6169], ["Cl", "2i", 0.6345, 0.7227, 0.0303]], "relaxed_in": "r²SCAN+U+rVV10 (U = 1.7 eV on Mn)", "before_relaxation": {"source": "a calculated one from the Alexandria database", "space_group": "P-1", "cell": {"a": 6.388, "b": 7.042, "c": 9.138, "alpha": 74.3, "beta": 87.78, "gamma": 77.34}, "sites": [["Tl", "1a", 0, 0, 0], ["Ba", "2i", 0.4655, 0.3498, 0.2674], ["Mn", "1b", 0, 0, 0.5], ["Cl", "2i", 0.0026, 0.2713, 0.2377], ["Cl", "2i", 0.2558, 0.7514, 0.4229], ["Cl", "2i", 0.261, 0.1088, 0.5966], ["Cl", "2i", 0.4772, 0.7452, 0.038]]}}, "values": {"formation_energy_eV_per_atom": -2.049, "energy_above_hull_meV_per_atom": 84, "band_gap_eV": 0.93, "gap_is_direct": false, "least_direct_gap_eV": 0.96, "density_g_per_cm3": 4.07, "volume_Å3_per_atom": 27.83, "magnetic_order": "ferromagnetic", "kind_of_order_is_decided_in_this_method": false, "net_moment_μB_per_formula_unit": 4.0, "formation_energy_with_spin_orbit_eV_per_atom": -2.033, "band_gap_with_spin_orbit_eV": 0.93, "dimensions_of_bonding": 3, "is_polar": false, "nearest_neighbours_Å": {"Mn–Cl": 2.3, "Ba–Cl": 2.98, "Tl–Cl": 3.07}, "neighbours": {"Tl": "8 Cl at 3.07 to 3.68 Å [2 more Cl at 4.04 Å]", "Ba": "9 Cl at 2.98 to 3.49 Å [1 more Cl at 4.04 Å]", "Mn": "6 Cl (2 at 2.30, 2 at 2.31 and 2 at 2.62 Å) [MnCl₆ octahedron, uneven bonds]", "Cl1 and Cl3": "1 Mn at 2.30 to 2.31 Å, 2 Ba at 3.25 to 3.49 Å and 1 Tl at 3.42 to 3.57 Å", "Cl2": "1 Mn at 2.62 Å, 3 Ba (1 at 3.19, 1 at 3.26 and 1 at 3.37 Å) and 1 Tl at 3.68 Å", "Cl4": "2 Ba at 2.98 and 3.00 Å and 1 Tl at 3.07 Å"}, "lowest_mixture_of_other_formulas": [{"formula": "BaCl2", "space_group": "Pnma", "share_of_atoms": 0.5, "formation_energy_eV_per_atom": -2.955, "structure_is_from": "the Materials Project"}, {"formula": "TlMnCl3", "space_group": "Pnma", "share_of_atoms": 0.208, "formation_energy_eV_per_atom": -1.48, "structure_is_from": "the Materials Project"}, {"formula": "TlCl3", "space_group": "C2/m", "share_of_atoms": 0.167, "formation_energy_eV_per_atom": -0.855, "structure_is_from": "the Materials Project"}, {"formula": "MnCl2", "space_group": "R-3m", "share_of_atoms": 0.125, "formation_energy_eV_per_atom": -1.635, "structure_is_from": "the Materials Project"}], "energy_above_that_mixture_meV_per_atom": 84}, "notes_on_the_results": {"notes": ["Another state ties with parallel spins, which are shown by convention.", "The crystal's relaxation moved far from the starting structure.", "Through its 8 Cl, Tl shares faces with 2 Ba and 2 Mn, edges with 2 Ba, and corners with 8 Ba. Through its 9 Cl, Ba shares faces with 1 Tl, 1 Ba and 2 Mn, edges with 1 Tl and 2 Ba, and corners with 4 Tl, 4 Ba and 1 Mn. Through its 6 Cl, Mn shares faces with 2 Tl and 4 Ba, and corners with 2 Ba.", "The magnetic order is undecided, since the lowest states are too close to rank with confidence.", "Occupations of the d shells' natural orbitals, out of 1 for each spin, with U = 1.7 eV on Mn: Mn, majority 1.00 × 3, 0.99, 0.62 and minority 0.25, 0.14, 0.07, 0.05 × 2.", "The electrons with a U may settle in several states, and this is the lowest that a search found in this cell.", "The band gap is indirect, from a point near k = (0.19, 0.28, 0.05) to a point near k = (0.27, 0.37, 0.38). At their nearest, the two edges' k-points lie 0.25 Å⁻¹ apart. Both edges of the gap belong to the majority spin. The least direct gap within one spin lies at a point near k = (0.22, 0.28, 0.24). Here k is in the reciprocal axes of the conventional cell."]}, "run_times": {"relaxation_and_ground_state": ["The learned potential PET-OMat, first guess at the structure, which DFT may not use (12 atoms): 7 s on 4 vCPUs (AMD EPYC).", "Our DFT code, r²SCAN+U+rVV10 single point, 23 runs (spin-polarised): from 8 s (12 atoms, 64 k-points, light settings) to 41 s (12 atoms, 144 k-points) on 16 vCPUs, summing to 7.1 min.", "Our DFT code, r²SCAN+U+rVV10 single point, 2 runs (12 atoms, 18 k-points, spin-polarised, light settings): 21 to 66 s each on 4 vCPUs (Intel Xeon).", "Our DFT code, r²SCAN+U+rVV10 search for the lowest filling of the orbitals, 2 runs (12 atoms, spin-polarised, light settings): 46 s (12 k-points) and 53 s (8 k-points) on 4 vCPUs (Intel Xeon).", "Our DFT code, r²SCAN+U+rVV10 relaxation, 5 runs (spin-polarised): from 31 s (12 atoms, 140 k-points, 2 steps) to 2.1 min (12 atoms, 60 k-points, 21 steps) on 16 vCPUs (Intel Xeon), summing to 6.0 min.", "Our DFT code, r²SCAN+U+rVV10 single point with band energies, 4 runs (12 atoms, spin-polarised): from 18 s (45 k-points, bands at 22 k-points) to 51 s (144 k-points, bands at 218 k-points) on 16 vCPUs (Intel Xeon), summing to 2.3 min.", "Our DFT code, r²SCAN+U+rVV10+SOC single point with band energies (12 atoms, 45 k-points, bands at 22 k-points): 54 s on 16 vCPUs (Intel Xeon).", "Together these used 4.6 vCPU-hours."]}}